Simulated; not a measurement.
{"formula": "VSi2", "space_group": "P6_422", "property": "electric field gradients and quadrupole couplings", "method": {"name": "r²SCAN", "program": "dft", "known_error": "In our tests on 74 crystals, none a known magnet or with a U, 83 quadrupole couplings lay typically 10% from the measured ones, but small ones can be far off, and in four salts with nearly degenerate d orbitals Fe's Mössbauer splittings were mostly 1.6 to 3 times too large."}, "notes": ["The gradients are for atoms at rest. Vzz is the tensor's principal value of largest size. A coupling is the size of eQVzz/h, for the isotope's tabulated quadrupole moment Q (Stone, IAEA, INDC(NDS)-0833, 2021).", "The gradients are those of the magnetic state, whose order, uneven filling of the orbitals or slight distortion can give a site a gradient or an asymmetry that the structure's symmetry forbids. Where it makes a site's atoms differ, the largest is given. An NQR line leaves out the hyperfine field of that order, which would split it."], "caution": "Some of these results are doubtful; see the notes after them.", "values": {"sites": {"V": {"Vzz_1e21_V_per_m2": -2.54, "asymmetry": 0.16, "Vzz_axis": "at right angles to c", "isotope": "51V", "quadrupole_coupling_size_MHz": 3.19, "highest_NQR_line_MHz": 0.682}, "Si": {"Vzz_1e21_V_per_m2": -1.93, "asymmetry": 0.32}}}, "structure": {"cell": {"a": 4.53, "c": 6.325}, "sites": [["V", "3c", 0.5, 0, 0], ["Si", "6i", 0.1626, 0.3252, 0]], "relaxed_in": "r²SCAN", "starting_structure": "a measured one from the Crystallography Open Database"}, "ground_state": {"method": "r²SCAN", "program": "dft", "energy_above_hull_meV_per_atom": 0, "magnetic_order": "ferromagnetic", "kind_of_order_is_decided_in_this_method": false}, "notes_on_the_results": {"notes": ["By Löwdin's projections, V's d orbitals hold 4.25 electrons, and dxy + dx²−y² − (dxz + dyz)/2 − dz² is −0.15, with z along the axis of Vzz. These counts move charge from anions to cations, so they compare only between sites with like neighbours, and to about 0.03 electron. A positive imbalance makes Vzz more positive, but uneven p orbitals, which aren't counted, often outweigh it.", "At Si, a coarser mesh of k-points may change the gradient by up to a quarter, or by 0.04 × 10²¹ V/m² where it is small.", "The remaining notes are on the crystal's structure and ground state.", "The magnetic order is undecided, since the lowest states are too close to rank with confidence. DFT often gives a metal weak moments that the real one lacks, so this one's may not be real."]}, "run_times": {"this_property": ["r²SCAN single point with electric field gradients, 2 runs (9 atoms, spin-polarised): 24 s (1,960 k-points) and 40 s (4,212 k-points) on 16 vCPUs (AMD EPYC).", "r²SCAN single point (9 atoms, 968 k-points, spin-polarised): 2.1 min on 4 vCPUs (Intel Xeon).", "Together these used 25 vCPU-minutes."]}}